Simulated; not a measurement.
{"formula": "C16H12K2O6", "space_group": "P2_1/c", "property": "point defect", "of": {"defect": "O vacancy", "site": ["O", "4e", 0.4186, 0.2395, 0.4211]}, "method": {"name": "DD-RSH-CAM supercell at one k-point, with the atoms held where r²SCAN+rVV10 left them after a search in PBEsol, and corrected for its size", "program": "VASP 6.6.1, with our DFT code for the band gap and the permittivities, and pydefect 0.10.1 for the correction", "known_error": "Seven anion vacancies' levels were 0.2 eV from measured ones on average."}, "notes": ["Charges from +2 to −2 were calculated, in a supercell of 216 atoms whose images lie 11.2 Å apart. There, at one mean-value k-point, away from Γ, VASP relaxed 15 defect structures with PBEsol, and then, with r²SCAN+rVV10, the best at each charge that the defect held. A relaxation stops, often at its first step in the second functional, once it is predicted to gain under 4 meV more in the first or 8 meV in the second, and that gain is counted. One that runs out of steps may have up to 50 meV left. The size correction (after Kumagai and Oba) uses a static permittivity of 3.1 to 4.4 by axis. Of three sites it is on the one that is lowest at a charge of 0, by 3.01 and 3.09 eV in PBEsol. Its other charges were started only there, and on another site its levels may differ.", "The remaining notes are on the crystal's structure and ground state.", "The gap in r²SCAN+rVV10 is typically 20 to 30% too narrow, by our tests."], "caution": "Some of these results are doubtful; see the notes after them.", "values": {"stable_charges": null, "transition_levels": null}, "structure": {"cell": {"a": 18.119, "b": 3.916, "c": 11.206, "beta": 108.36}, "sites": [["K", "4e", 0.0613, 0.1816, 0.1496], ["H", "4e", 0.1917, 0.7118, 0.2439], ["H", "4e", 0.2321, 0.1177, 0.6132], ["H", "4e", 0.3221, 0.5962, 0.7471], ["H", "4e", 0.362, 0.1891, 0.1178], ["H", "4e", 0.4356, 0.6427, 0.5472], ["H", "4e", 0.492, 0.2308, 0.1055], ["C", "4e", 0.1225, 0.7137, 0.9236], ["C", "4e", 0.2022, 0.5956, 0.9281], ["C", "4e", 0.2288, 0.6548, 0.8255], ["C", "4e", 0.2515, 0.0712, 0.5326], ["C", "4e", 0.3015, 0.5457, 0.8263], ["C", "4e", 0.3249, 0.1822, 0.5353], ["C", "4e", 0.3492, 0.1301, 0.4304], ["C", "4e", 0.4678, 0.068, 0.0228], ["O", "4e", 0.0805, 0.6559, 0.3218], ["O", "4e", 0.1012, 0.674, 0.0197], ["O", "4e", 0.4186, 0.2395, 0.4211]], "relaxed_in": "r²SCAN+rVV10", "starting_structure": "a measured one from the Crystallography Open Database"}, "ground_state": {"method": "r²SCAN+rVV10", "program": "our DFT code", "energy_above_hull_meV_per_atom": 178, "magnetic_order": "none"}, "notes_on_the_results": {"notes": ["VASP then ran DD-RSH-CAM on two of the defect's structures and on the perfect cell, with the atoms held. Those are the states that were stable in r²SCAN or might become so, and the hybrid hasn't tested any other charge. The valence-band top is the perfect cell's highest level, moved by r²SCAN's step from its k-point to the true top, and the gap of 6.6 eV is DD-RSH-CAM's by our DFT code. DD-RSH-CAM's share of exact exchange falls from 100% at short range to 37% at long range, which is the inverse of the crystal's electronic permittivity, and is half way between at 0.4 Å.", "Its levels in DD-RSH-CAM aren't settled, since at a charge of −1 a carrier has a wide orbital, which in so small a cell gains up to 0.5 eV too much by exchange with itself.", "Counting from the valence-band top, the study from r²SCAN+rVV10's energies, in HSE06's gap of 4.7 eV, has no level in the gap.", "These further numbers aren't settled. By DD-RSH-CAM's own states, at 0 and −1, (0/−1) lies 0.24 eV below the conduction-band bottom. The energy of so spread an electron depends on the cell. At its one k-point, the perfect crystal's lowest empty level lies 0.09 eV above the conduction-band bottom, and the electron gains up to 0.50 eV by exchange with itself."]}, "run_times": {"this_property": ["Our DFT code, r²SCAN DFPT permittivity and Born charges with their ground state (72 atoms, 18 k-points, further k-points of its own for the field's response): 39 s on 16 vCPUs (AMD EPYC).", "Our DFT code, RPA@r²SCAN dielectric matrix at one q-point with its ground state (72 atoms, 2 k-points, 3,148 empty bands, 100 eV screening cutoff): 5.8 min on 16 vCPUs (AMD EPYC).", "Our DFT code, DD-RSH-CAM single point (72 atoms, 10 k-points): 4.7 min on 32 vCPUs (Intel Xeon).", "Our DFT code, DD-RSH-CAM's screened stand-in single point with band energies (72 atoms, 10 k-points, bands at 1 k-point): 2.0 min on 32 vCPUs (AMD EPYC).", "Our DFT code, r²SCAN single point, 2 runs (72 atoms): 9 s (18 k-points) and 20 s (60 k-points) on 16 vCPUs (AMD EPYC).", "Our DFT code, r²SCAN single point with band energies, 3 runs (72 atoms): from 15 s (18 k-points, bands at 11 k-points) to 22 s (18 k-points, bands at 37 k-points) on 16 vCPUs (AMD EPYC), summing to 52 s.", "Our DFT code, HSE06 single point with band energies (72 atoms, 10 k-points, bands at 1 k-point): 3.0 min on 32 vCPUs (AMD EPYC).", "Our DFT code, r²SCAN DFPT Γ-point phonons, permittivity and Born charges with their ground state (72 atoms, 18 k-points, further k-points of its own for the field's response): 4.6 min on 16 vCPUs (AMD EPYC).", "pydefect, finite-size charge corrections, 12 runs: 3 to 5 s each on 4 vCPUs (AMD EPYC), summing to 48 s.", "Its runs, timed or not, include those on the perfect crystal, and the semilocal search for the defect's structures."]}}